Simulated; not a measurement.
{"property": "core-level binding energies and their shifts (XPS)", "surface": "bare W(110)", "species": "What this step leaves on the surface.", "step": "Further dissociation, on bare W(110): first AlMe₃ monomer dissociates at its bond to Me; and in this step the fragment gives Me to the face", "equation": "AlMe₂* → AlMe* + Me*", "notation": "A star marks what is bound to the surface. Me is methyl.", "molecules": ["AlMe₃, trimethylaluminium (TMA)"], "structure_from": "r²SCAN+rVV10 in our DFT code relaxed it, after a search with a learned potential. Nothing here shows that the step occurs, and the product may have lower forms.", "series": ["Core levels after a step on several surfaces: first AlMe₃ monomer dissociates at its bond to Me; and in this step the fragment gives Me to the face, changing the surface", "Core levels after a step on bare W(110): AlMe₃ monomer loses one Me after another, the first as it arrives from the gas, changing the number of ligands already lost"], "slab": "The slab was cut from the bulk crystal, with 4 atomic layers. The lowest 2 are held at the bulk's places. Here its cell has 64 W, Al, 3 C and 9 H in all, on 1.13 nm², which makes 0.88 of the added species per nm².", "definition": "A binding energy is the energy that takes one electron out of that atom's core shell, with the other electrons relaxed and the nuclei held, as in the main line of an X-ray photoelectron spectrum (XPS). It counts from the Fermi level. For a shift from a gas, the clean face's work function is added. A shift is this line less the other, so that a positive one is a higher binding energy. Its initial-state part is the change in the depth of the shell's Kohn–Sham level without a hole, and its final-state part is the rest, which is negative where the hole is better screened. Satellites, multiplets and vibrations are left out.", "method": "Plane-wave PAW DFT in VASP 6.6.1, in r²SCAN, RPBE and PBEsol, all on that one structure, with a cutoff of 450 eV, real-space projectors, Gaussian smearing of 0.15 eV, a Γ-centred 3×3 mesh, and the Coulomb kernel cut off across the vacuum. The PAW files are W_sv_GW, Al_GW, C and H. Each energy is the difference of two self-consistent total energies, with and without the hole (ΔSCF). The hole is spherical and has no spin, and the rest of the core is frozen. The runs have no spin. The electron goes to the Fermi level. Our own classical correction, for a charge and its mirror image with the calculated dipole, takes out the repulsion of the hole's periodic images. Charges are Bader's, from critic2, and count the hole's own. They're only a rough guide to a shift, since a hole makes its atom's basin swell, and the border between two atoms of one element moves easily. So a species' gain of Bader electrons overstates what the hole draws from the slab, most of all where its atom is bonded to the surface. A bond here is a distance within about 0.4 Å of the sum of two covalent radii. For H that is 0.3 Å, so a line's fragment may be named without an H that bridges to the surface.", "scale": "The calculation gives only differences, so each functional is made to match one measured line of each element, which no shift depends on: Al 2p3/2 at 72.7 eV from the Fermi level in aluminium (as given by Preobrajenski et al., 2021); C 1s at 290.84 eV in CH4 gas (as given by Wang and Chong, 2025); W 4f7/2 at 31.4 eV from the Fermi level in tungsten (as given by the X-Ray Data Booklet).", "known_errors": "Our lab check was on faces of metals, clean and with atoms or small molecules. r²SCAN missed 19 measured shifts of the substrate's own top atoms by 0.07 eV on average, or 20% of their mean size (RPBE by 0.06 eV and PBEsol by 0.06 eV), and by 0.1 at most, and had the right sign in 15 of the 15 of 0.2 eV or more. It missed 34 binding energies by 0.20 eV on average, or 0.05% (RPBE by 0.26 eV and PBEsol by 0.27 eV), and by 0.7 at most. In a change of those from one species or surface to another it missed by 0.29 eV, or 23% of the changes' mean size. That met our own marks. It had no case like this one, with such a species on this sort of substrate, so these values' errors may be larger. The scale of Al is set in a metallic crystal, and carries over to other materials less well. On such scales r²SCAN's binding energies of gases were off from measurements by -0.1 to +0.1 eV for Sn, -1.2 to -0.3 eV for Ti, -1.1 to -0.3 eV for Cr, +0.3 to +0.4 eV for Fe and +0.2 to +0.9 eV for Co (at most 0.3%), and no other element was tested. A distance between such a line and another element's has that error too, and shifts between like compounds should be surer. On the molecules by which we chose the PAW files, r²SCAN's shifts differed on average from those of all-electron PySCF, whose whole core relaxes, by 0.15 eV for Al (6%; 6 molecules; 0.09 eV in the final-state part alone), 0.05 eV for C (1%; 10 molecules; 0.03 eV in the final-state part alone) and 0.07 eV for W (1%; 4 molecules; 0.03 eV in the final-state part alone). In tests on Al, Cu or Ru, a line moved by 0.02 eV on average and 0.07 at most with the holes twice as far apart, at the same coverage (6 holes, in PBEsol); by 0.01 eV on average and 0.02 at most with a finer k-mesh (6 holes, in PBEsol); by 0.04 eV on average and 0.14 at most with a cutoff of 600 eV and exact projectors (6 holes, in r²SCAN). At the top of a tall species the holes' distance moved one by 0.11 eV. No thicker slab of a metal was tested. No shift of a surface species from a free molecule was checked against measurements, and such a one also has the error of the face's vacuum level. The lines are for this coverage, and include the field of the species in the other cells. In three PBEsol tests outside metals, a quarter of the coverage moved a line by 0.14 to 0.37 eV, or 14 to 27% of the species' change to the vacuum level. A line also depends on its structure: bonds 0.02 Å shorter moved one molecule's Hf 4f by 0.22 eV.", "substrate": {"about": "Its own lines are of a hole in a supercell of 64 atoms of the bulk crystal, at the slab's calculated lattice. The scales' crystals have lattices of their own, so even a pure metal's line can differ a little from the one that sets its scale.", "binding_energy_eV": {"W 4f7/2": {"r²SCAN": 31.39, "RPBE": 31.39, "PBEsol": 31.39}}, "clean_face's_work_function_eV": {"r²SCAN": 4.92, "RPBE": 4.68, "PBEsol": 4.92}, "work_function_with_the_species_in_r²SCAN_eV": 4.26}, "lines": [{"line": "Al 2p3/2", "atom": "Al1", "which_is": "Al in CH3Al, bonded to C, and to 4 W of the surface", "atoms_like_it_with_itself": 1, "bond_lengths_ang": {"C": [1.96], "surface W": [2.62, 2.64, 2.95, 3.01]}, "height_over_the_clean_face's_outermost_heavy_atom_ang": 2.1, "binding_energy_eV": {"r²SCAN": 71.81, "RPBE": 71.91, "PBEsol": 71.98}, "shifts": [{"from": "free AlMe3's Al bonded to 3 C", "eV": {"r²SCAN": -2.62, "RPBE": -2.68, "PBEsol": -2.43}, "initial-state_part_in_r²SCAN_eV": 1.08, "final-state_part_in_r²SCAN_eV": -3.7}], "in_r²SCAN": {"bader_charge_without_and_with_the_hole_e": [1.51, 0.25], "species'_gain_of_bader_electrons_with_the_hole": 2.1, "correction_for_the_hole's_images_already_included_eV": 0.0}}, {"line": "C 1s", "atom": "C2", "which_is": "C in CH3, bonded to 3 H, and to 3 W of the surface", "atoms_like_it_with_itself": 2, "bond_lengths_ang": {"H": [1.12, 1.12, 1.12], "surface W": [2.27, 2.42, 2.43]}, "height_over_the_clean_face's_outermost_heavy_atom_ang": 1.7, "binding_energy_eV": {"r²SCAN": 284.44, "RPBE": 284.51, "PBEsol": 284.56}, "shifts": [{"from": "free AlMe3's C bonded to 3 H and Al", "eV": {"r²SCAN": -0.09, "RPBE": -0.25, "PBEsol": -0.07}, "initial-state_part_in_r²SCAN_eV": 3.15, "final-state_part_in_r²SCAN_eV": -3.24}], "in_r²SCAN": {"bader_charge_without_and_with_the_hole_e": [-0.67, -1.31], "species'_gain_of_bader_electrons_with_the_hole": 0.63, "correction_for_the_hole's_images_already_included_eV": 0.0}}, {"line": "C 1s", "atom": "C3", "which_is": "C in CH3Al, bonded to 3 H and Al", "atoms_like_it_with_itself": 1, "bond_lengths_ang": {"H": [1.09, 1.09, 1.09], "Al": [1.96]}, "height_over_the_clean_face's_outermost_heavy_atom_ang": 4.0, "doubt": "The hole draws much of an electron from the slab, although it lies over 4 Å above the surface. That state may be weak in a spectrum, whose main line would then lie higher.", "binding_energy_eV": {"r²SCAN": 283.35, "RPBE": 283.47, "PBEsol": 283.49}, "shifts": [{"from": "free AlMe3's C bonded to 3 H and Al", "eV": {"r²SCAN": -1.19, "RPBE": -1.29, "PBEsol": -1.14}, "initial-state_part_in_r²SCAN_eV": 0.94, "final-state_part_in_r²SCAN_eV": -2.13}], "in_r²SCAN": {"bader_charge_without_and_with_the_hole_e": [-0.77, -1.38], "species'_gain_of_bader_electrons_with_the_hole": 0.94, "correction_for_the_hole's_images_already_included_eV": -0.15}}, {"line": "W 4f7/2", "atom": "W4", "which_is": "surface W bonded to H and 10 W, and to C of the species", "atoms_like_it_with_itself": 4, "bond_lengths_ang": {"H": [2.22], "W": "2.69 to 3.17", "species C": [2.43]}, "height_over_the_clean_face's_outermost_heavy_atom_ang": 0.0, "binding_energy_eV": {"r²SCAN": 31.24, "RPBE": 31.24, "PBEsol": 31.26}, "shifts": [{"from": "the substrate's own line", "eV": {"r²SCAN": -0.15, "RPBE": -0.15, "PBEsol": -0.13}, "initial-state_part_in_r²SCAN_eV": 0.02, "final-state_part_in_r²SCAN_eV": -0.17}], "in_r²SCAN": {"bader_charge_without_and_with_the_hole_e": [0.11, -0.47], "correction_for_the_hole's_images_already_included_eV": 0.0}}, {"line": "W 4f7/2", "atom": "W5", "which_is": "surface W bonded to 10 W, and to Al of the species", "atoms_like_it_with_itself": 4, "bond_lengths_ang": {"W": "2.66 to 3.26", "species Al": [2.64]}, "height_over_the_clean_face's_outermost_heavy_atom_ang": 0.0, "binding_energy_eV": {"r²SCAN": 30.93, "RPBE": 30.96, "PBEsol": 30.98}, "shifts": [{"from": "the substrate's own line", "eV": {"r²SCAN": -0.46, "RPBE": -0.43, "PBEsol": -0.41}, "initial-state_part_in_r²SCAN_eV": -0.34, "final-state_part_in_r²SCAN_eV": -0.12}], "in_r²SCAN": {"bader_charge_without_and_with_the_hole_e": [-0.4, -1.02], "range_of_the_like_atoms'_initial-state_shifts_from_this_one_eV": [-0.02, 0.3], "correction_for_the_hole's_images_already_included_eV": 0.0}}, {"line": "W 4f7/2", "atom": "W6", "which_is": "surface W bonded to 10 W, and to C of the species", "atoms_like_it_with_itself": 2, "bond_lengths_ang": {"W": "2.68 to 3.17", "species C": [2.27]}, "height_over_the_clean_face's_outermost_heavy_atom_ang": 0.0, "binding_energy_eV": {"r²SCAN": 31.18, "RPBE": 31.19, "PBEsol": 31.2}, "shifts": [{"from": "the substrate's own line", "eV": {"r²SCAN": -0.21, "RPBE": -0.2, "PBEsol": -0.19}, "initial-state_part_in_r²SCAN_eV": -0.09, "final-state_part_in_r²SCAN_eV": -0.12}], "in_r²SCAN": {"bader_charge_without_and_with_the_hole_e": [0.2, -0.39], "correction_for_the_hole's_images_already_included_eV": 0.0}}], "agreement_of_the_functionals": {"shifts_whose_sign_they_agree_on": 5, "shifts_whose_sign_they_disagree_on": 0, "other_shifts_within_0.1_eV_of_zero_in_one_or_more": 1, "their_mean_span": "0.11 eV, or 14% of the shifts' mean size"}, "clean_face's_top_atoms'_binding_energies_in_r²SCAN_eV": ["W bonded to 10 W, 0.0 Å deep: 31.16", "W bonded to 14 W, 2.2 Å deep: 31.40"], "structure": {"about": "In Å, with z along the outward normal. The atoms with lines are numbered, and the rest of the species and the slab's nearest atoms follow.", "cell_ang": [[10.951, 0.0, 0.0], [-3.65, 10.325, 0.0], [0.0, 0.0, 22.0]], "atoms": ["Al1 0.00 0.00 0.00", "C2 4.84 0.44 -0.35", "C3 0.04 0.08 1.95", "W4 6.38 1.28 -2.02", "W5 0.93 1.35 -2.07", "W6 3.61 1.33 -2.04", "C 1.52 4.76 -0.35", "H 0.56 4.37 0.08", "H 1.58 5.80 0.07", "H 2.32 4.19 0.17", "H 4.04 1.01 0.18", "H 5.80 0.84 0.08", "H 4.78 -0.60 0.08", "H -0.73 -0.56 2.39", "H 1.01 -0.27 2.33", "H -0.11 1.10 2.30", "W 1.79 6.48 -2.02", "W 4.55 -1.28 -2.02", "W -0.03 3.92 -2.02", "W 2.75 3.87 -2.05", "W -0.96 -1.31 -2.06", "W 1.81 2.61 -4.23", "W 2.73 0.02 -4.22", "W 4.56 2.60 -4.22", "W 5.46 0.02 -4.21", "W -0.01 0.02 -4.22", "W 7.30 2.60 -4.22", "W -1.84 1.29 -2.00", "W 1.77 -1.25 -2.00", "W 7.31 -1.31 -2.06", "W 5.45 3.91 -2.06", "W -0.94 2.60 -4.22", "W 8.19 0.02 -4.21", "W 8.21 3.88 -2.06", "W 2.68 -3.80 -2.07"]}, "run_times": ["the ground state of a slab in VASP, in PBEsol and then RPBE and then r²SCAN (77 atoms): 6,571 s on 16 vCPUs (AMD EPYC).", "a core hole of a slab in VASP, in PBEsol and then RPBE and then r²SCAN, 6 runs (77 atoms): 3,183 to 10,553 s each on 16 vCPUs (AMD EPYC, Intel Xeon)."]}